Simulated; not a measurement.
{"formula": "Sb2Te3", "space_group": "R-3m", "property": "point defect", "of": {"defect": "interstitial Cr"}, "method": {"name": "r²SCAN+rVV10 supercell at one k-point, searched from several starting structures in PBEsol, corrected for its size, and set against HSE06's band edges, with the energies of the states that are stable or nearly so from a larger supercell of 95 atoms", "program": "VASP 6.6.1, with our DFT code for the band edges and the permittivity, and pydefect 0.10.1 for the correction", "known_error": "Twenty-nine levels of Ti to Cu, nearly all in tetrahedral semiconductors, were 0.2 eV from measured ones on average, but both in gaps of over 3.5 eV were 0.8 too high; formation energies were 0.5 eV off for Schottky and Frenkel pairs, nearly all in halides, and a like calculation of neutral oxygen vacancies was 0.8 eV off; those tests had no larger supercell. This method failed a later check on impurities in Ge, which was that check's only host with a gap under 1 eV. It missed 7 of 21 measured levels, and we allowed at most a fifth. With each missed one put at a band edge, it was off by 24% of the gap on average, and a guess of mid-gap by 23%. That leaves out 9 more, which it hadn't settled or hadn't been run for."}, "notes": ["The remaining notes are on the crystal's structure and ground state.", "The ground state's two gaps alone don't show whether spin–orbit coupling has inverted the bands.", "Without spin–orbit coupling, a narrow gap in r²SCAN+rVV10 of a compound of Sb, Te, Hg or Tl can be too wide as well as too narrow.", "With spin–orbit coupling a gap in r²SCAN+rVV10 is usually too narrow, unless the bands are inverted, so it needn't be nearer the real one than the gap without."], "caution": "Some of these results are doubtful; see the notes after them.", "values": {"host_band_gap_eV": 0.43, "stable_charges": [1, 0], "further_charges_may_be_stable": true, "transition_levels": [{"charges": "+1/0", "above_valence_band_eV": null, "below_conduction_band_eV": null}], "formation_energy_with_fermi_level_at_valence_band_top_eV": {"+4": 1.74, "+3": 1.41, "+2": 1.21, "+1": 1.21, "0": null}, "formation_energy_with_fermi_level_in_mid_gap_eV": 1.42, "growth_for_these_energies": {"favours_the_defect": "most", "chemical_potentials_from_elements_at_0_K_eV": {"Cr": -0.8}, "in_equilibrium_with": ["elemental Sb", "solid Cr₂Te₃ from the Materials Project"]}, "unpaired_electrons": {"+1": 5}}, "structure": {"cell": {"a": 4.284, "c": 30.999}, "sites": [["Sb", "6c", 0, 0, 0.3971], ["Te", "3a", 0, 0, 0], ["Te", "6c", 0, 0, 0.2148]], "relaxed_in": "r²SCAN+rVV10", "starting_structure": "a measured one from the Crystallography Open Database"}, "ground_state": {"method": "r²SCAN+rVV10", "program": "our DFT code", "energy_above_hull_meV_per_atom": 0, "magnetic_order": "none"}, "notes_on_the_results": {"notes": ["Charges from +4 to −4 were calculated, in a supercell of 50 atoms whose images lie 11.3 Å apart. There, at one mean-value k-point, away from Γ, VASP relaxed 58 defect structures with PBEsol, and then, with r²SCAN+rVV10, the best at each charge that the defect held. A relaxation stops, often at its first step in the second functional, once it is predicted to gain under 4 meV more in the first or 8 meV in the second, and that gain is counted. One that runs out of steps may have up to 50 meV left. The size correction (after Kumagai and Oba) uses a static permittivity of 26 to over 200 by axis, from our DFT code's perturbation theory with r²SCAN. That functional gives this crystal a direct gap of only 0.31 eV, so the permittivity is a rough one, from a coarse k-mesh that avoids the points of high symmetry.", "Aligned by the mean electrostatic potential, HSE06's valence-band top lies 0.12 eV below r²SCAN+rVV10's, and its conduction-band bottom 0.04 eV above r²SCAN+rVV10's, whose gap is 0.28 eV with the supercell's settings. These values leave out spin–orbit coupling, which narrows the ground state's gap by 0.20 eV. Unless it is said below, a deep level stays put while those edges move, so its depth changes by that edge's shift.", "With r²SCAN+rVV10, VASP also relaxed the states that are stable or nearly so in a larger supercell, of 95 atoms whose images lie 14.9 Å apart, and corrected them likewise. That changed their energies by +0.06 eV at +3, +0.07 eV at +2 and +0.13 eV at +1. The results include those changes, while the structures and any other state's energy are the first cell's. Counting from the valence-band top, the first cell alone gave (+1/0) not settled. A still larger cell might move the formation energy by up to as much again, either way.", "The level (+1/0) isn't given: a further electron may well be held like the one before it, but this method can't show how deeply. It isn't known whether the defect can turn negative.", "At a charge of +1, with five unpaired electrons and 86% of the atoms' spin on one Cr, it has 6 Te at 2.86 to 2.90 Å and 2 Sb at 3.30 Å.", "From its element at 0 K, whatever else that would form, it costs 0.80 eV less.", "Where Cr has a partly filled d or f shell, its levels are less sure, since r²SCAN misplaces such a shell. At a charge of +4 a state with four unpaired electrons lay lowest in PBEsol, but had some of its charge in a band. So the one that was kept, with two unpaired electrons, may be an excited state, and that charge more stable than it seems. At a charge of 0 a state with four unpaired electrons lay lowest in PBEsol, but had some of its charge in a band. So the one that was kept, with two unpaired electrons, may be an excited state, and that charge more stable than it seems.", "These further numbers aren't settled. By r²SCAN+rVV10's own states, at +4, +3, +2, +1, 0, −1, −2, −3 and −4, (+1/0) lies 0.69 eV inside the conduction band. A carrier in a wide orbital is counted from its band edge there, and moves with it from r²SCAN to HSE06. The energy of so spread an electron depends on the cell. At its one k-point, the perfect crystal's lowest empty level lies 0.09 eV above the conduction-band bottom. The energy of so spread a hole depends on the cell. At its one k-point, the perfect crystal's highest filled level lies 0.29 eV below the valence-band top.", "These numbers aren't settled, and are only for information. With the Fermi level at the valence-band top, the formation energy came out at 1.64 eV or less at a charge of 0. A bound isn't a run's energy, but that of the next charge with a weakly bound carrier added.", "With the Fermi level at the valence-band top, the formation energy is 3.50 eV at a charge of −3 and 4.92 eV at −4. By these runs those charges are never stable, and in a larger cell the defect may not keep them.", "At a charge of +4, +3 and +2, where it isn't stable, the last carriers may be the band's own, which only so small a cell holds near the defect. Only its likeliest places were calculated, so a lower one may have been missed. Only the nearest neighbours are listed, so longer bonds may be left out.", "The functionals r²SCAN+rVV10, HSE06 and DD-RSH-CAM agree that this defect can turn positive (a donor level), but not on its charges: in r²SCAN+rVV10 it is stable at a charge of +1 and 0; in HSE06 and DD-RSH-CAM at +2, +1 and 0. A level counts here however deep it is, and needn't dope the crystal. Further charges may be stable in each. The one level that can be compared is (+2/+1): HSE06 and DD-RSH-CAM put it 42% and 70% of the way up their gaps, and differ by 28% of the gap. Levels that aren't settled in r²SCAN+rVV10, HSE06 or DD-RSH-CAM are left out of this comparison, and the functionals may differ more on those. These results aren't independent: each hybrid starts from r²SCAN+rVV10's structures and spins and tries no other charge, and r²SCAN+rVV10 takes HSE06's band edges.", "The remaining notes are on the crystal's structure and ground state.", "Learned potentials relaxed some other structures of this formula and put them higher, and DFT didn't calculate them, so one may still be lower."]}, "run_times": {"this_property": ["Our DFT code, r²SCAN single point, 2 runs (5 atoms): 3 s (64 k-points) and 5 s (338 k-points) on 4 vCPUs (AMD EPYC 9R45).", "Our DFT code, r²SCAN single point with band energies (5 atoms, 169 k-points, bands at 88 k-points): 3 s on 16 vCPUs (Intel Xeon).", "Our DFT code, r²SCAN single point with band energies, 4 runs (5 atoms): from 3 s (121 k-points, bands at 4 k-points) to 5 s (169 k-points, bands at 23 k-points) on 4 vCPUs, summing to 16 s.", "Our DFT code, HSE06 single point with band energies (5 atoms, 100 k-points, bands at 8 k-points): 64 s on 16 vCPUs (AMD EPYC).", "Our DFT code, r²SCAN DFPT permittivity and Born charges with their ground state (5 atoms, 50 k-points): 73 s on 4 vCPUs (AMD EPYC).", "Our DFT code, r²SCAN DFPT Γ-point phonons with their ground state (5 atoms, 50 k-points): 2.5 min on 4 vCPUs (AMD EPYC).", "pydefect, finite-size charge corrections, 67 runs: 2 to 5 s each on 4 vCPUs, summing to 3.2 min.", "Its runs, timed or not, include those on the perfect crystal, and any on an element, but not those behind its hull of competing phases."]}}